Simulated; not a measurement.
{"formula": "K3Mg2Cl6F", "space_group": "I4/mmm", "property": "Bader charges", "method": {"name": "r²SCAN+rVV10, with Bader's analysis of the density", "program": "our DFT code", "known_error": "In our tests on over 100 crystals, our DFT code's and VASP's mean charges of an element differed by 0.01 e in the median, and by about 0.3 e at most, in perchlorates, where our DFT code's match a calculation with all the electrons."}, "notes": ["A Bader charge is not an oxidation state: in a salt it's usually smaller, and in an alloy it also counts how the atoms share the space.", "Our own script averages the atoms' charges, and gives any maximum of the density on a bond between two like atoms of a non-metal or metalloid to those atoms.", "The remaining notes are on the crystal's structure and ground state.", "The gap of a halide in r²SCAN+rVV10 is typically 25 to 35% too narrow, by our tests."], "structure": {"cell": {"a": 4.981, "c": 23.181}, "sites": [["K", "2a", 0, 0, 0], ["K", "4e", 0, 0, 0.1782], ["Mg", "4e", 0, 0, 0.417], ["Cl", "4e", 0, 0, 0.3095], ["Cl", "8g", 0, 0.5, 0.0845], ["F", "2b", 0, 0, 0.5]], "relaxed_in": "r²SCAN+rVV10", "starting_structure": "a calculated one, made by putting other elements into a structure from the Materials Project or the Crystallography Open Database and relaxing it with the learned potential PET-OMat"}, "values": {"mean_charges_e": {"K": 0.87, "Mg": 1.76, "Cl": -0.87, "F": -0.92}, "mean_basin_volumes_Å3": {"K": 21.3, "Mg": 5.2, "Cl": 32.2, "F": 15.8}}, "ground_state": {"method": "r²SCAN+rVV10", "program": "our DFT code", "energy_above_hull_meV_per_atom": 28, "magnetic_order": "none"}, "run_times": {"this_property": ["Our DFT code, r²SCAN+rVV10 single point with Bader charges (12 atoms, 128 k-points): 36 s on 4 vCPUs (Intel Xeon)."]}}